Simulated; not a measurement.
{"series": "recombinative desorption, as the reaction changes (crystal: Si; face: (001)-2×1; cover of the other sites: H; site: neighbouring atoms of two dimers in one row; site's atoms: Si and Ge)", "what_changes": "the reaction", "about": "These values are gathered from the members' own records, and the series may have further members that aren't given here. A pair of members is compared in the methods that have both. The methods disagree on it if two put it in opposite orders, each by more than any stated margin, and it's otherwise too close to tell if one is within that margin. Signs are counted likewise. A percentage is null where the mean size is within the margin. Agreement between methods doesn't show that they're right.", "quantities": [{"quantity": "the barrier from the lowest earlier minimum on the surface to the saddle, in eV", "methods_and_checks": [{"for": ["Br* + H* → HBr(g), at neighbouring atoms of two dimers in one row (Si–Br and Ge–H)", "H* + Br* → HBr(g), at neighbouring atoms of two dimers in one row (Si–H and Ge–Br)", "H* + H* → H₂(g), at neighbouring atoms of two dimers in one row (Si–H and Ge–H)"], "about": "Plane-wave PAW DFT on slabs in the DFT code, with no zero-point terms. A learned potential proposed the structures, r²SCAN+rVV10 converged them, and any other method is a single point on those. This sort of step missed our check against measurements. Against 6 measured barriers to the desorption of H₂ from Si, Ge and diamond, and of HCl and HBr from Ge, with zero-point terms added and the lowest of our mechanisms for each, r²SCAN+rVV10 was off by 0.33 eV on average (15% of their mean size), and too high in 4. On the same structures the error was 0.34 eV (15%) in HSE06-D3(BJ), 0.43 eV (19%) in rev-vdW-DF2, 0.49 eV (21%) in RPBE. Of 8 differences over 0.3 eV between those cases, r²SCAN+rVV10 had the right sign in 8, and was off by 0.63 eV (39%) on average. Most of the references rest on desorption peaks with an assumed prefactor, and are uncertain by about 15%. The largest misses, on diamond, are each for one mechanism. RPBE has no dispersion term, so can put a state that dispersion binds, as it does a large adsorbed molecule, far too high. The methods' agreement is therefore also counted without it."}, {"for": ["CH₃* + H* → CH₄(g), at neighbouring atoms of two dimers in one row (Si–CH₃ and Ge–H)", "Cl* + H* → HCl(g), at neighbouring atoms of two dimers in one row (Si–Cl and Ge–H)", "H* + Cl* → HCl(g), at neighbouring atoms of two dimers in one row (Si–H and Ge–Cl)"], "about": "Plane-wave PAW DFT on slabs in the DFT code, with no zero-point terms. A learned potential proposed the structures, r²SCAN+rVV10 converged them, and any other method is a single point on those. This sort of step missed our check against measurements. Against 6 measured barriers to the desorption of H₂ from Si, Ge and diamond, and of HCl and HBr from Ge, with zero-point terms added and the lowest of our mechanisms for each, r²SCAN+rVV10 was off by 0.33 eV on average (15% of their mean size), and too high in 4. On the same structures the error was 0.34 eV (15%) in HSE06-D3(BJ), 0.43 eV (19%) in rev-vdW-DF2, 0.49 eV (21%) in RPBE. Of 8 differences over 0.3 eV between those cases, r²SCAN+rVV10 had the right sign in 8, and was off by 0.63 eV (39%) on average. Most of the references rest on desorption peaks with an assumed prefactor, and are uncertain by about 15%. The largest misses, on diamond, are each for one mechanism. RPBE has no dispersion term, so can put a state that dispersion binds, as it does a large adsorbed molecule, far too high. The methods' agreement is therefore also counted without it. A value “on a cluster” is a hybrid's on the slab, corrected to the named method on a cluster that is cut from it, and so isn't independent of that hybrid's."}], "members": [{"member": "Br* + H* → HBr(g), at neighbouring atoms of two dimers in one row (Si–Br and Ge–H)", "note": "The path rises with no saddle."}, {"member": "CH₃* + H* → CH₄(g), at neighbouring atoms of two dimers in one row (Si–CH₃ and Ge–H)", "note": "Its own record lists a doubt.", "r²SCAN+rVV10": 2.76, "CCSD(T) on a cluster": 3.08, "HSE06-D3(BJ)": 2.8, "rev-vdW-DF2": 2.53, "RPBE": 2.58, "ωB97M-V on a cluster": 3.09}, {"member": "Cl* + H* → HCl(g), at neighbouring atoms of two dimers in one row (Si–Cl and Ge–H)", "note": "The path rises with no saddle."}, {"member": "H* + Br* → HBr(g), at neighbouring atoms of two dimers in one row (Si–H and Ge–Br)", "note": "The path rises with no saddle."}, {"member": "H* + Cl* → HCl(g), at neighbouring atoms of two dimers in one row (Si–H and Ge–Cl)", "note": "Its own record lists a doubt. Its saddle is very loose, or another motion's.", "r²SCAN+rVV10": 2.67, "CCSD(T) on a cluster": 2.73, "HSE06-D3(BJ)": 2.63, "rev-vdW-DF2": 2.39, "RPBE": 2.37, "ωB97M-V on a cluster": 2.75}, {"member": "H* + H* → H₂(g), at neighbouring atoms of two dimers in one row (Si–H and Ge–H)", "r²SCAN+rVV10": 2.01, "HSE06-D3(BJ)": 2.02, "rev-vdW-DF2": 1.72, "RPBE": 1.76}], "agreement": {"margin": 0.03, "all methods but CCSD(T) on a cluster and RPBE and ωB97M-V on a cluster": {"on_each_member's_sign": {"agree": 3, "disagree": 0}, "on_each_pair's_order": {"agree": 3, "disagree": 0}}, "all methods": {"on_each_member's_sign": {"agree": 3, "disagree": 0}, "on_each_pair's_order": {"agree": 3, "disagree": 0}}, "HSE06-D3(BJ) against r²SCAN+rVV10": {"on_each_member's_sign": {"agree": 3, "disagree": 0}, "on_each_pair's_order": {"agree": 3, "disagree": 0}, "mean_difference": 0.00333, "mean_absolute_difference_as_percent_of_the_mean_size": 1.2, "mean_absolute_difference_in_changes_between_members_as_percent_of_their_mean_size": 10.7}, "rev-vdW-DF2 against r²SCAN+rVV10": {"on_each_member's_sign": {"agree": 3, "disagree": 0}, "on_each_pair's_order": {"agree": 3, "disagree": 0}, "mean_difference": -0.267, "mean_absolute_difference_as_percent_of_the_mean_size": 10.8, "mean_absolute_difference_in_changes_between_members_as_percent_of_their_mean_size": 8.0}, "RPBE against r²SCAN+rVV10": {"on_each_member's_sign": {"agree": 3, "disagree": 0}, "on_each_pair's_order": {"agree": 3, "disagree": 0}, "mean_difference": -0.243, "mean_absolute_difference_as_percent_of_the_mean_size": 9.8, "mean_absolute_difference_in_changes_between_members_as_percent_of_their_mean_size": 16.0}, "CCSD(T) on a cluster against r²SCAN+rVV10": {"on_each_member's_sign": {"agree": 2, "disagree": 0}, "on_each_pair's_order": {"agree": 1, "disagree": 0}, "mean_difference": 0.19, "mean_absolute_difference_as_percent_of_the_mean_size": 7.0, "mean_absolute_difference_in_changes_between_members_as_percent_of_their_mean_size": 288.9}, "ωB97M-V on a cluster against r²SCAN+rVV10": {"on_each_member's_sign": {"agree": 2, "disagree": 0}, "on_each_pair's_order": {"agree": 1, "disagree": 0}, "mean_difference": 0.205, "mean_absolute_difference_as_percent_of_the_mean_size": 7.6, "mean_absolute_difference_in_changes_between_members_as_percent_of_their_mean_size": 277.8}}}, {"quantity": "the largest rise on the whole way from the reactants to the products, any desorption included, in eV", "methods_and_checks": [{"for": ["Br* + H* → HBr(g), at neighbouring atoms of two dimers in one row (Si–Br and Ge–H)", "H* + Br* → HBr(g), at neighbouring atoms of two dimers in one row (Si–H and Ge–Br)", "H* + H* → H₂(g), at neighbouring atoms of two dimers in one row (Si–H and Ge–H)"], "about": "Plane-wave PAW DFT on slabs in the DFT code, with no zero-point terms. A learned potential proposed the structures, r²SCAN+rVV10 converged them, and any other method is a single point on those. This sort of step missed our check against measurements. Against 6 measured barriers to the desorption of H₂ from Si, Ge and diamond, and of HCl and HBr from Ge, with zero-point terms added and the lowest of our mechanisms for each, r²SCAN+rVV10 was off by 0.33 eV on average (15% of their mean size), and too high in 4. On the same structures the error was 0.34 eV (15%) in HSE06-D3(BJ), 0.43 eV (19%) in rev-vdW-DF2, 0.49 eV (21%) in RPBE. Of 8 differences over 0.3 eV between those cases, r²SCAN+rVV10 had the right sign in 8, and was off by 0.63 eV (39%) on average. Most of the references rest on desorption peaks with an assumed prefactor, and are uncertain by about 15%. The largest misses, on diamond, are each for one mechanism. RPBE has no dispersion term, so can put a state that dispersion binds, as it does a large adsorbed molecule, far too high. The methods' agreement is therefore also counted without it."}, {"for": ["CH₃* + H* → CH₄(g), at neighbouring atoms of two dimers in one row (Si–CH₃ and Ge–H)", "Cl* + H* → HCl(g), at neighbouring atoms of two dimers in one row (Si–Cl and Ge–H)", "H* + Cl* → HCl(g), at neighbouring atoms of two dimers in one row (Si–H and Ge–Cl)"], "about": "Plane-wave PAW DFT on slabs in the DFT code, with no zero-point terms. A learned potential proposed the structures, r²SCAN+rVV10 converged them, and any other method is a single point on those. This sort of step missed our check against measurements. Against 6 measured barriers to the desorption of H₂ from Si, Ge and diamond, and of HCl and HBr from Ge, with zero-point terms added and the lowest of our mechanisms for each, r²SCAN+rVV10 was off by 0.33 eV on average (15% of their mean size), and too high in 4. On the same structures the error was 0.34 eV (15%) in HSE06-D3(BJ), 0.43 eV (19%) in rev-vdW-DF2, 0.49 eV (21%) in RPBE. Of 8 differences over 0.3 eV between those cases, r²SCAN+rVV10 had the right sign in 8, and was off by 0.63 eV (39%) on average. Most of the references rest on desorption peaks with an assumed prefactor, and are uncertain by about 15%. The largest misses, on diamond, are each for one mechanism. RPBE has no dispersion term, so can put a state that dispersion binds, as it does a large adsorbed molecule, far too high. The methods' agreement is therefore also counted without it. A value “on a cluster” is a hybrid's on the slab, corrected to the named method on a cluster that is cut from it, and so isn't independent of that hybrid's."}], "members": [{"member": "Br* + H* → HBr(g), at neighbouring atoms of two dimers in one row (Si–Br and Ge–H)", "note": "No saddle was found.", "r²SCAN+rVV10": 2.94, "HSE06-D3(BJ)": 3.0, "rev-vdW-DF2": 2.81, "RPBE": 2.44}, {"member": "CH₃* + H* → CH₄(g), at neighbouring atoms of two dimers in one row (Si–CH₃ and Ge–H)", "note": "Its own record lists a doubt.", "r²SCAN+rVV10": 2.76, "CCSD(T) on a cluster": 3.08, "HSE06-D3(BJ)": 2.8, "rev-vdW-DF2": 2.53, "RPBE": 2.58, "ωB97M-V on a cluster": 3.09}, {"member": "Cl* + H* → HCl(g), at neighbouring atoms of two dimers in one row (Si–Cl and Ge–H)", "note": "No saddle was found. Its own record lists a doubt.", "r²SCAN+rVV10": 2.86, "HSE06-D3(BJ)": 2.87, "rev-vdW-DF2": 2.74, "RPBE": 2.4}, {"member": "H* + Br* → HBr(g), at neighbouring atoms of two dimers in one row (Si–H and Ge–Br)", "note": "No saddle was found.", "r²SCAN+rVV10": 2.87, "HSE06-D3(BJ)": 2.93, "rev-vdW-DF2": 2.77, "RPBE": 2.41}, {"member": "H* + Cl* → HCl(g), at neighbouring atoms of two dimers in one row (Si–H and Ge–Cl)", "note": "Its own record lists a doubt.", "r²SCAN+rVV10": 2.68, "CCSD(T) on a cluster": 2.73, "HSE06-D3(BJ)": 2.7, "rev-vdW-DF2": 2.59, "RPBE": 2.37, "ωB97M-V on a cluster": 2.75}, {"member": "H* + H* → H₂(g), at neighbouring atoms of two dimers in one row (Si–H and Ge–H)", "r²SCAN+rVV10": 2.01, "HSE06-D3(BJ)": 2.05, "rev-vdW-DF2": 1.89, "RPBE": 1.76}], "agreement": {"margin": 0.03, "all methods but RPBE and CCSD(T) on a cluster and ωB97M-V on a cluster": {"on_each_member's_sign": {"agree": 6, "disagree": 0}, "on_each_pair's_order": {"agree": 13, "disagree": 1, "too_close_to_tell": 1}}, "all methods": {"on_each_member's_sign": {"agree": 6, "disagree": 0}, "on_each_pair's_order": {"agree": 8, "disagree": 4, "too_close_to_tell": 3}}, "HSE06-D3(BJ) against r²SCAN+rVV10": {"on_each_member's_sign": {"agree": 6, "disagree": 0}, "on_each_pair's_order": {"agree": 14, "disagree": 0, "too_close_to_tell": 1}, "mean_difference": 0.0383, "mean_absolute_difference_as_percent_of_the_mean_size": 1.4, "mean_absolute_difference_in_changes_between_members_as_percent_of_their_mean_size": 7.0}, "rev-vdW-DF2 against r²SCAN+rVV10": {"on_each_member's_sign": {"agree": 6, "disagree": 0}, "on_each_pair's_order": {"agree": 13, "disagree": 1, "too_close_to_tell": 1}, "mean_difference": -0.132, "mean_absolute_difference_as_percent_of_the_mean_size": 4.9, "mean_absolute_difference_in_changes_between_members_as_percent_of_their_mean_size": 14.8}, "RPBE against r²SCAN+rVV10": {"on_each_member's_sign": {"agree": 6, "disagree": 0}, "on_each_pair's_order": {"agree": 9, "disagree": 3, "too_close_to_tell": 3}, "mean_difference": -0.36, "mean_absolute_difference_as_percent_of_the_mean_size": 13.4, "mean_absolute_difference_in_changes_between_members_as_percent_of_their_mean_size": 44.7}, "CCSD(T) on a cluster against r²SCAN+rVV10": {"on_each_member's_sign": {"agree": 2, "disagree": 0}, "on_each_pair's_order": {"agree": 1, "disagree": 0}, "mean_difference": 0.185, "mean_absolute_difference_as_percent_of_the_mean_size": 6.8, "mean_absolute_difference_in_changes_between_members_as_percent_of_their_mean_size": 337.5}, "ωB97M-V on a cluster against r²SCAN+rVV10": {"on_each_member's_sign": {"agree": 2, "disagree": 0}, "on_each_pair's_order": {"agree": 1, "disagree": 0}, "mean_difference": 0.2, "mean_absolute_difference_as_percent_of_the_mean_size": 7.4, "mean_absolute_difference_in_changes_between_members_as_percent_of_their_mean_size": 325.0}}}, {"quantity": "the reaction energy, in eV", "methods_and_checks": [{"for": ["Br* + H* → HBr(g), at neighbouring atoms of two dimers in one row (Si–Br and Ge–H)", "H* + Br* → HBr(g), at neighbouring atoms of two dimers in one row (Si–H and Ge–Br)", "H* + H* → H₂(g), at neighbouring atoms of two dimers in one row (Si–H and Ge–H)"], "about": "Plane-wave PAW DFT on slabs in the DFT code, with no zero-point terms. A learned potential proposed the structures, r²SCAN+rVV10 converged them, and any other method is a single point on those. This sort of step missed our check against measurements. Against 6 measured barriers to the desorption of H₂ from Si, Ge and diamond, and of HCl and HBr from Ge, with zero-point terms added and the lowest of our mechanisms for each, r²SCAN+rVV10 was off by 0.33 eV on average (15% of their mean size), and too high in 4. On the same structures the error was 0.34 eV (15%) in HSE06-D3(BJ), 0.43 eV (19%) in rev-vdW-DF2, 0.49 eV (21%) in RPBE. Of 8 differences over 0.3 eV between those cases, r²SCAN+rVV10 had the right sign in 8, and was off by 0.63 eV (39%) on average. Most of the references rest on desorption peaks with an assumed prefactor, and are uncertain by about 15%. The largest misses, on diamond, are each for one mechanism. RPBE has no dispersion term, so can put a state that dispersion binds, as it does a large adsorbed molecule, far too high. The methods' agreement is therefore also counted without it."}, {"for": ["CH₃* + H* → CH₄(g), at neighbouring atoms of two dimers in one row (Si–CH₃ and Ge–H)", "Cl* + H* → HCl(g), at neighbouring atoms of two dimers in one row (Si–Cl and Ge–H)", "H* + Cl* → HCl(g), at neighbouring atoms of two dimers in one row (Si–H and Ge–Cl)"], "about": "Plane-wave PAW DFT on slabs in the DFT code, with no zero-point terms. A learned potential proposed the structures, r²SCAN+rVV10 converged them, and any other method is a single point on those. This sort of step missed our check against measurements. Against 6 measured barriers to the desorption of H₂ from Si, Ge and diamond, and of HCl and HBr from Ge, with zero-point terms added and the lowest of our mechanisms for each, r²SCAN+rVV10 was off by 0.33 eV on average (15% of their mean size), and too high in 4. On the same structures the error was 0.34 eV (15%) in HSE06-D3(BJ), 0.43 eV (19%) in rev-vdW-DF2, 0.49 eV (21%) in RPBE. Of 8 differences over 0.3 eV between those cases, r²SCAN+rVV10 had the right sign in 8, and was off by 0.63 eV (39%) on average. Most of the references rest on desorption peaks with an assumed prefactor, and are uncertain by about 15%. The largest misses, on diamond, are each for one mechanism. RPBE has no dispersion term, so can put a state that dispersion binds, as it does a large adsorbed molecule, far too high. The methods' agreement is therefore also counted without it. A value “on a cluster” is a hybrid's on the slab, corrected to the named method on a cluster that is cut from it, and so isn't independent of that hybrid's."}], "members": [{"member": "Br* + H* → HBr(g), at neighbouring atoms of two dimers in one row (Si–Br and Ge–H)", "r²SCAN+rVV10": 2.94, "HSE06-D3(BJ)": 3.0, "rev-vdW-DF2": 2.81, "RPBE": 2.44}, {"member": "CH₃* + H* → CH₄(g), at neighbouring atoms of two dimers in one row (Si–CH₃ and Ge–H)", "note": "Its own record lists a doubt.", "r²SCAN+rVV10": 1.79, "HSE06-D3(BJ)": 1.82, "rev-vdW-DF2": 1.71, "RPBE": 1.35}, {"member": "Cl* + H* → HCl(g), at neighbouring atoms of two dimers in one row (Si–Cl and Ge–H)", "note": "Its own record lists a doubt.", "r²SCAN+rVV10": 2.86, "HSE06-D3(BJ)": 2.87, "rev-vdW-DF2": 2.74, "RPBE": 2.4}, {"member": "H* + Br* → HBr(g), at neighbouring atoms of two dimers in one row (Si–H and Ge–Br)", "r²SCAN+rVV10": 2.87, "HSE06-D3(BJ)": 2.93, "rev-vdW-DF2": 2.77, "RPBE": 2.41}, {"member": "H* + Cl* → HCl(g), at neighbouring atoms of two dimers in one row (Si–H and Ge–Cl)", "note": "Its own record lists a doubt.", "r²SCAN+rVV10": 2.68, "HSE06-D3(BJ)": 2.7, "rev-vdW-DF2": 2.59, "RPBE": 2.26}, {"member": "H* + H* → H₂(g), at neighbouring atoms of two dimers in one row (Si–H and Ge–H)", "r²SCAN+rVV10": 2.01, "HSE06-D3(BJ)": 2.05, "rev-vdW-DF2": 1.89, "RPBE": 1.74}], "agreement": {"margin": 0.03, "all methods but RPBE": {"on_each_member's_sign": {"agree": 6, "disagree": 0}, "on_each_pair's_order": {"agree": 14, "disagree": 0, "too_close_to_tell": 1}}, "all methods": {"on_each_member's_sign": {"agree": 6, "disagree": 0}, "on_each_pair's_order": {"agree": 13, "disagree": 0, "too_close_to_tell": 2}}, "HSE06-D3(BJ) against r²SCAN+rVV10": {"on_each_member's_sign": {"agree": 6, "disagree": 0}, "on_each_pair's_order": {"agree": 14, "disagree": 0, "too_close_to_tell": 1}, "mean_difference": 0.0367, "mean_absolute_difference_as_percent_of_the_mean_size": 1.5, "mean_absolute_difference_in_changes_between_members_as_percent_of_their_mean_size": 4.5}, "rev-vdW-DF2 against r²SCAN+rVV10": {"on_each_member's_sign": {"agree": 6, "disagree": 0}, "on_each_pair's_order": {"agree": 14, "disagree": 0, "too_close_to_tell": 1}, "mean_difference": -0.107, "mean_absolute_difference_as_percent_of_the_mean_size": 4.2, "mean_absolute_difference_in_changes_between_members_as_percent_of_their_mean_size": 4.2}, "RPBE against r²SCAN+rVV10": {"on_each_member's_sign": {"agree": 6, "disagree": 0}, "on_each_pair's_order": {"agree": 13, "disagree": 0, "too_close_to_tell": 2}, "mean_difference": -0.425, "mean_absolute_difference_as_percent_of_the_mean_size": 16.8, "mean_absolute_difference_in_changes_between_members_as_percent_of_their_mean_size": 15.2}}}]}